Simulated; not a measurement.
{"formula": "Mg3FeSi2O8", "space_group": "Pmc2_1", "property": "piezoelectric response", "method": {"name": "r²SCAN+U (U = 2.5 eV on Fe), from the Berry phases and stresses of strained cells, the Born charges and the vibrations at Γ, at 0 K, with those charges from Berry phases, and with the electronic permittivity in HSE06, in its magnetic order", "program": "dft", "known_error": "In our tests of r²SCAN on three crystals like wurtzite, d₃₃ was 2 to 20% from the measured one, and a soft crystal's coefficients, or those whose electrons' and atoms' parts largely cancel, can be much further off; none of those tests was on a magnet."}, "notes": ["Perturbation theory here doesn't take r²SCAN with spin, so the electronic permittivity, on which k² and g rest in part, is HSE06's. In our tests HSE06's electronic permittivity was 5% below the measured one in MnO, and 7 to 25% below PBEsol+U's in four oxides.", "The coefficients are the independent ones of one domain, in Voigt's notation, with x along a and y in the plane of a and b. e is for a held strain, and d for a free crystal. Both change sign in the inverted crystal.", "The remaining notes are on the crystal's structure and ground state.", "In our tests on oxides, the gap in r²SCAN with a U missed measured ones by 0.5 eV on average, and was about as often too wide as too narrow.", "r²SCAN+U can choose the wrong magnetic order, or give one to a crystal that really has none."], "values": {"largest_longitudinal_e_C_per_m2": 0.13, "largest_longitudinal_d_pC_per_N": 1.1, "largest_shear_d_pC_per_N": 2.7, "size_of_hydrostatic_d_pC_per_N": 0.3, "largest_longitudinal_g_mV_m_per_N": 17.0, "largest_thickness_coupling_k2_percent": 0.1, "largest_shear_thickness_coupling_k2_percent": 0.6, "largest_clamped_film_e31f_C_per_m2": 0.13, "largest_harvesting_figure_GPa": 0.27, "e_C_per_m2": {"e15": -0.14, "e24": 0.0, "e31": 0.01, "e32": 0.0, "e33": -0.1}, "d_pC_per_N": {"d15": -2.7, "d24": 0.0, "d31": 0.2, "d32": 0.1, "d33": -0.7}, "elastic_constants_GPa": {"C11": 249, "C12": 79.4, "C13": 82.9, "C22": 313, "C23": 78.2, "C33": 192, "C44": 75.2, "C55": 52.5, "C66": 76.1}}, "structure": {"cell": {"a": 6.029, "b": 4.757, "c": 10.269}, "sites": [["Mg", "2a", 0, 0.2418, 0], ["Mg", "4c", 0.2502, 0.2518, 0.2773], ["Fe", "2b", 0.5, 0.2691, 0.5557], ["Si", "2a", 0, 0.3212, 0.6846], ["Si", "2b", 0.5, 0.1717, 0.8714], ["O", "2a", 0, 0.018, 0.1858], ["O", "2a", 0, 0.4712, 0.8301], ["O", "2b", 0.5, 0.0195, 0.7263], ["O", "2b", 0.5, 0.4892, 0.3633], ["O", "4c", 0.2129, 0.4726, 0.6142], ["O", "4c", 0.2803, 0.0289, 0.9387]], "relaxed_in": "r²SCAN+U (U = 2.5 eV on Fe)", "starting_structure": "a calculated one from the Materials Project"}, "ground_state": {"method": "r²SCAN+U", "program": "dft", "energy_above_hull_meV_per_atom": 1, "magnetic_order": "antiferromagnetic"}, "notes_on_the_results": {"notes": ["The longitudinal e is largest in size along (x, y, z) = (0.69, 0.00, 0.73), at −0.13 C/m². Of that, −0.03 comes from the electrons with the atoms held, and −0.10 from the atoms' shifts, to which the vibration at 860 cm⁻¹ (58% O and 42% Si, by kinetic energy) gives −0.07.", "A plate's most nearly longitudinal thickness vibration has a coupling k² of up to 0.1%, with the plate's normal along (x, y, z) = (0.62, 0.00, 0.78). Along it, the static permittivity with the cell held is 7.6, and the stiffness against stretching is 199 GPa. A shear thickness vibration's k² is up to 0.6%, with the normal along a. Its motion is along (x, y, z) = (0.00, 0.00, 1.00), with an e of 0.14 C/m² in size and a stiffness at zero field of 52.5 GPa. The static permittivity along that normal is 7.2.", "In a film that its substrate holds in the plane, the transverse coefficient e₃₁,f, which is the charge on its faces for a stretch in the plane, is up to 0.13 C/m² in size, with the film's normal along (x, y, z) = (0.78, 0.00, 0.63). With that normal, e₃₁,f is +0.13 C/m² for a stretch along (x, y, z) = (−0.63, 0.00, 0.78), against +0.05 for one across that. Of the +0.13, +0.03 comes from the electrons with the atoms held, and +0.10 from the atoms' shifts, to which the vibration at 860 cm⁻¹ (58% O and 42% Si, by kinetic energy) gives +0.12. The harvesting figure e₃₁,f²/ε is up to 0.27 GPa, with the normal along (x, y, z) = (0.78, 0.00, 0.62), where the film's relative permittivity is 7.4.", "In size, the largest longitudinal d is 1.1 pC/N, along (x, y, z) = (0.74, 0.00, 0.68). The largest voltage coefficient g of a plate with electrodes on its faces, which is d over the free crystal's permittivity, both along its normal, is 17.0 mV m/N, along (x, y, z) = (0.75, 0.00, 0.66). The largest shear coefficient of any cut is 2.7 pC/N in size, with the field along a, and the shear in a plane that contains the field. The hydrostatic coefficient, which is the polarisation that an equal pressure on all sides gives, is 0.3 pC/N in size. For a field along the polar axis, in whichever sense gives the larger result, the least of the three principal strain coefficients is −0.2 pC/N. That is no further from zero than its error of 0.8 pC/N, so its sign isn't settled.", "For comparison, the crystal was relaxed again and calculated wholly in PBEsol, with a U of 3.5 eV on Fe. Its volume there is 0.3% larger. Its gap on the k-mesh is then 2.89 eV. That gives a largest longitudinal e of 0.10 C/m² and d of 0.9 pC/N. That relaxation, and any run in PBEsol with phonons or Berry phases, count in this record's times, but not in its values."]}, "run_times": {"this_property": ["r²SCAN+U finite-difference Γ-point phonons with their ground state (56 atoms, 16 k-points, spin-polarised): 3.4 h on 16 vCPUs (AMD EPYC).", "r²SCAN+U single point with Berry-phase polarisation, 46 runs (56 atoms, spin-polarised): from 4.3 min to 8.5 min (both of those: 3×3×3 k-mesh) on 16 vCPUs, summing to 4.8 h.", "r²SCAN+U single point with Berry-phase polarisation, 12 runs (56 atoms, 3×3×3 k-mesh, spin-polarised): 26 to 36 s each on one H100 GPU, summing to 6.6 min.", "HSE06 single point (56 atoms, 8 k-points, spin-polarised): 12 min on 16 vCPUs (AMD EPYC).", "HSE06 DFPT permittivity and Born charges with their ground state (56 atoms, 8 k-points, spin-polarised): 49 min on 32 vCPUs (AMD EPYC).", "PBEsol+U single point, 3 runs (56 atoms, spin-polarised): from 26 s (16 k-points) to 97 s (60 k-points) on 4 vCPUs (Intel Xeon 6975P-C), summing to 2.8 min.", "PBEsol+U search for the lowest filling of the orbitals (56 atoms, 8 k-points, spin-polarised, light settings): 68 s on 16 vCPUs (AMD EPYC).", "PBEsol+U relaxation (56 atoms, 16 k-points, spin-polarised, 5 steps): 19 s on 16 vCPUs (AMD EPYC).", "PBEsol+U single point with band energies (56 atoms, 60 k-points, bands at 42 k-points, spin-polarised): 97 s on 16 vCPUs (AMD EPYC).", "PBEsol+U single point with band energies (56 atoms, 60 k-points, bands at 4 k-points, spin-polarised): 3.3 min on 4 vCPUs (Intel Xeon Platinum 8488C).", "PBEsol+U DFPT Γ-point phonons, permittivity and Born charges with their ground state (56 atoms, 32 k-points, 32-point k-mesh for the field's response in a reduced basis, spin-polarised): 2.8 h on 32 vCPUs (AMD EPYC).", "PBEsol+U single point with Berry-phase polarisation, 4 runs (56 atoms, 48 k-points, spin-polarised): 62 s to 3.5 min each on 4 vCPUs (Intel Xeon), summing to 7.3 min.", "PBEsol+U single point with Berry-phase polarisation, 3 runs (56 atoms, 48 k-points, spin-polarised): 25 to 35 s each on 16 vCPUs (AMD EPYC), summing to 87 s.", "Together these used 254 vCPU-hours and 6.6 min of an H100."]}}